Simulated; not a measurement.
{"step": "SiClI2* → SiI2* + Cl*", "face": "TaSi₂(10-12)", "about": "Part of a network of reactions for the thermal atomic layer deposition of TaSi2 on itself. The slab was cut from the crystal at rev-vdW-DF2's lattice (a = 4.800, c = 6.586 Å), and is 7.6 Å thick, with its lowest 52% of atoms held and Si outermost. In rev-vdW-DF2 it had the lowest surface energy of 24 endings of 6 low-index faces that aren't polar, each in its smallest cell, at chemical potentials midway between those of the film's equilibria with its two neighbouring solids. In rev-vdW-DF2's tests of this slab with Cl, CO and an adatom, a finer k-mesh than the energies' moved an energy of adsorption by up to 0.009 eV (0.6%), a wider cell (where the site was the same) by 0.01 eV (0.7%), and more held layers by 0.06 eV (3.8%), where the percentages are of those energies' mean size.", "method": "Plane-wave PAW DFT in our DFT code. rev-vdW-DF2 made the structures and vibrations, from starts that learned potentials proposed, and r²SCAN+rVV10, optB88-vdW and RPBE are single points on those structures. optB88-vdW is close kin to rev-vdW-DF2, so their agreement shows little, and RPBE has no dispersion, so it binds large fragments too weakly. A star marks what is adsorbed. Each fragment is alone in its cell on a clean face, where a film that grows is crowded and rough. Energies are electronic, with no zero-point energy unless they say so. The slab is Ta27Si60, with its lowest 45 atoms held, in a cell of 1.53 nm² by 25 Å, with a dipole correction. Its k-mesh is 2×2 shifted for structures and 3×3 shifted for energies, which are extrapolated from a Gaussian smearing of 0.2 eV. Each energy had a search for lower electronic states. rev-vdW-DF2's also tested for a magnet, and the other methods have spin only where it found one. Wavenumbers are with the slab held still, so by the reduced mass the stretch of a bond to one of its atoms is too low, by up to about half where that atom is much the lighter. Reactants and products are each at their lowest found, and apart, from runs that aren't among those timed here. Atoms count as bonded within 1.22 times the sum of their covalent radii plus 0.1 Å, and hollows of different stacking aren't told apart.", "search": "The learned potential PET-MAD began 18 scans and 40 guesses with the bonds half made, and refined the lowest, which it also tried at 24 other places. Another learned potential climbed from 32 copies of the lowest tops. DFT tried 4 of the lowest paths, and a lower one may exist. Moves between sites and conformers are taken to be faster than the step. One calculator jumped between all these structures, which is the likely cause of any warning on its trajectory's energy.", "known_errors": ["Against 15 barriers of small molecules on Ru, Rh, Ir and NiAl, derived from measurements (three are those of functionals that match molecular beams, one of them RPBE), the mean absolute error was 0.41 eV (46% of the mean size) in rev-vdW-DF2, 0.50 (55%) in r²SCAN+rVV10, 0.35 (39%) in optB88-vdW and 0.16 (18%) in RPBE. On average rev-vdW-DF2 put the 7 from the gas 0.56 eV (77%) too low, the 5 splittings on the surface 0.29 eV (31%) too low and the 3 recombinations 0.28 eV (22%) too high. In rev-vdW-DF2, 29 differences between them of over 0.2 eV (0.87 on average) were 58% off, and 86% had the right sign. So rev-vdW-DF2 missed our pass mark (0.2 eV and 25%, with differences under 50% off and 85% right in sign). RPBE met it. Trends between faces are barely tested. No measured case had a halogen, a precursor or a large ligand, or was on Mo or a silicide.", "A random 162 steps were searched again on PET-MAD alone, about three times as hard and from another seed. In rev-vdW-DF2 its top was over 0.1 eV lower (about 14% of a typical barrier) in 24, and that much higher in 11. Only 10 of the lower ones were converged saddles that lead to the products, and those were at most 0.5 eV lower.", "As a test of the program alone, VASP made r²SCAN+rVV10 single points on the same structures for 1099 steps of smaller fragments without spin. Its barriers differed from our DFT code's by a mean 0.004 eV (0.6% of their mean size), and by at most 0.03."], "outcome": "The top is a saddle that was converged on DFT's forces, with a negative curvature along its mode. DFT relaxations from its two sides gave the structures before and after it. Those could stop at 0.05 eV/Å, so either may be a shelf and no true minimum.", "top_above_the_reactants_eV": {"rev-vdW-DF2": 0.35, "r²SCAN+rVV10": 0.37, "optB88-vdW": 0.36, "RPBE": 0.36, "range": "0.02 eV, 6% of their mean size (0.02 eV without RPBE)"}, "reaction_energy_eV": {"rev-vdW-DF2": -0.19, "r²SCAN+rVV10": -0.31, "optB88-vdW": -0.13, "RPBE": -0.12, "range": "0.19 eV, 101% of their mean size (0.18 eV without RPBE)", "signs": "agree"}, "rates": {"about": "By transition-state theory, at kT/h over the highest in free energy of the top and the two sides, with no tunnelling, diffusion or count of equivalent paths. Where two fragments meet, a constant is per site, and is to be multiplied by both coverages. The adsorbate's atoms vibrate harmonically on a rigid slab, with imaginary modes and those under 50 cm⁻¹ raised to that, which understates the entropy of what is loosely bound.", "°C": [200, 300, 400], "forward": {"rev-vdW-DF2_zero_point_change_to_the_top_eV": -0.02, "rev-vdW-DF2_prefactor_over_the_top_at_300_°C_per_s": "3.9e+12", "log10_rate_constant_per_s": {"rev-vdW-DF2": [9.0, 9.7, 10.1], "r²SCAN+rVV10": [8.7, 9.4, 9.9], "optB88-vdW": [8.8, 9.5, 10.0], "RPBE": [8.9, 9.5, 10.0], "range": [0.3, 0.3, 0.2], "range_without_RPBE": [0.3, 0.3, 0.2]}}, "backward": {"rev-vdW-DF2_zero_point_change_to_the_top_eV": -0.01, "rev-vdW-DF2_prefactor_over_the_top_at_300_°C_per_s": "6.4e+12", "log10_rate_constant_per_s": {"rev-vdW-DF2": [7.2, 8.2, 8.9], "r²SCAN+rVV10": [5.6, 6.9, 7.8], "optB88-vdW": [7.7, 8.6, 9.2], "RPBE": [7.8, 8.7, 9.3], "range": [2.2, 1.8, 1.5], "range_without_RPBE": [2.1, 1.7, 1.4]}}}, "in_rev-vdW-DF2": {"apart": {"SiClI2*": "Si to 1 Ta; I to 1 Si and 1 Ta", "Cl*": "Cl to 1 Si and 1 Ta", "SiI2*": "I to 1 Ta; Si to 1 Si and 1 Ta"}, "along_the_path": {"before": {"eV_against_the_top_on_the_structures_mesh": -0.33, "parting_Cl1–Si2_Å": 2.11, "bonded": "Si to 1 Ta; I to 1 Si and 1 Ta"}, "top": {"eV_against_the_top_on_the_structures_mesh": 0.0, "parting_Cl1–Si2_Å": 2.75, "bonded": "Cl to 1 Si; Si to 1 Si and 1 Ta; I to 1 Ta"}, "after": {"eV_against_the_top_on_the_structures_mesh": -0.05, "parting_Cl1–Si2_Å": 3.38, "bonded": "Cl to 1 Si; Si to 1 Si and 1 Ta; I to 1 Ta"}}, "at_the_top": {"bonds_to_the_slab_Å": {"Cl1–Si(s)": [2.23], "Si2–Ta(s)": [2.49], "Si2–Si(s)": [2.72], "I3–Ta(s)": [3.14]}, "own_bonds_Å": {"Si2–I3": 2.59, "Si2–I4": 2.47}, "bader_charge_e": -0.76, "bader_charges_e": {"Cl1": -0.7, "Si2": 0.71, "I3": -0.36, "I4": -0.41}, "work_function_eV": {"clean": 4.94, "with_it": 4.87}, "d_band_centre_of_the_bonded_atoms_when_clean_eV": 0.62, "largest_move_of_a_slab_atom_Å": 0.17, "wavenumbers_cm-1": "100i 26 29 42 60 64 77 102 131 247 278 400", "structure_Å": "Cl1 0.00 0.00 2.28; Si2 1.91 1.84 1.59; I3 0.29 3.83 1.95; I4 3.22 1.65 3.68; Si(s) -0.12 -0.01 0.05; Ta(s) 2.21 1.22 -0.80; Si(s) 3.21 3.64 0.01; Ta(s) 0.79 4.13 -1.13"}}, "run_times": ["a search for a fragment's poses with the learned potential PET-MAD (91 atoms): 705 s on 16 vCPUs (AMD EPYC).", "a search for a step's saddles with the learned potential PET-MAD (91 atoms): 971 s on 16 vCPUs (AMD EPYC).", "rev-vdW-DF2 search for a saddle and its ends in our DFT code, with the learned potential PET-MAD choosing the steps, 2 runs (91 atoms): 671 to 1,522 s each on 16 vCPUs (AMD EPYC).", "rev-vdW-DF2 relaxation of a slab in our DFT code (87 atoms): 36 s on 16 vCPUs (AMD EPYC).", "rev-vdW-DF2 single point on a slab in our DFT code, with a search for lower electronic states, 3 runs (87 to 91 atoms): 24 to 328 s each on 16 vCPUs (AMD EPYC).", "r²SCAN+rVV10 single point on a slab in our DFT code, with a search for lower electronic states, 2 runs (87 to 91 atoms): 135 to 252 s each on 16 vCPUs (AMD EPYC).", "optB88-vdW single point on a slab in our DFT code, with a search for lower electronic states, 2 runs (87 to 91 atoms): 43 to 98 s each on 16 vCPUs (AMD EPYC).", "RPBE single point on a slab in our DFT code, with a search for lower electronic states, 2 runs (87 to 91 atoms): 48 to 96 s each on 16 vCPUs (AMD EPYC).", "searches for saddles and their ends with a learned potential, and not DFT (91 atoms): 26 s on one shared H100.", "rev-vdW-DF2 force constants of an adsorbate by finite differences in our DFT code (91 atoms): 412 s on 16 vCPUs (AMD EPYC)."]}